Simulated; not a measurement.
{"formula": "Sr2YSbO6", "space_group": "P2_1/c", "property": "quasiparticle band gap", "method": {"name": "G₀W₀ from r²SCAN, without phonons or spin–orbit coupling, but for the values that name the coupling", "program": "dft", "known_error": "In our tests on 25 oxides such as SnO₂, CaO and LaAlO₃, G₀W₀ from r²SCAN missed 12 measured band gaps by 0.4 eV on average, either way, and lay 0.3 above 13 edges of absorption."}, "notes": ["For the gap with spin–orbit coupling, each band edge is moved as the coupling moves it in r²SCAN.", "Excitons absorb light below this gap: by some tens of meV in a covalent semiconductor, by up to several tenths of an eV in an oxide, and by 1 to 4 eV where molecular ions or separate groups, such as NO₂⁻ or VO₄³⁻, hold them.", "The DFT code gives the quasiparticle levels, and our own scripts extrapolate them in plane waves and k-points and interpolate them onto a denser mesh of k-points.", "Coordinates of k are in the reciprocal axes of the conventional cell."], "caution": "The crystal's structure or ground state is in some doubt; see the notes after the results.", "structure": {"cell": {"a": 5.814, "b": 5.865, "c": 10.07, "beta": 125.03}, "sites": [["Sr", "4e", 0.2583, 0.0328, 0.7505], ["Y", "2a", 0, 0, 0], ["Sb", "2d", 0.5, 0, 0.5], ["O", "4e", 0.1893, 0.0201, 0.2651], ["O", "4e", 0.2683, 0.7008, 0.039], ["O", "4e", 0.3438, 0.228, 0.0414]], "relaxed_in": "r²SCAN", "starting_structure": "a calculated one from the Materials Project"}, "values": {"band_gap_eV": 6.49, "gap_type": "indirect, but nearly direct", "valence_top_at": "zone-boundary point k = (0.5, 0.5, −0.5)", "conduction_bottom_at": "Γ", "least_direct_gap_eV": 6.55, "least_direct_gap_at": "Γ", "numerical_error_eV": 0.07, "quasiparticle_weight_at_valence_top": 0.78, "quasiparticle_weight_at_conduction_bottom": 0.84, "gap_between_the_same_states_in_r²SCAN_eV": 4.79, "gap_between_the_same_states_with_bare_exchange_eV": 14.4, "band_gap_with_spin_orbit_eV": 6.5, "least_direct_gap_with_spin_orbit_eV": 6.56}, "ground_state": {"method": "r²SCAN", "program": "dft", "energy_above_hull_meV_per_atom": 0, "band_gap_eV": 4.79, "band_gap_with_spin_orbit_eV": 4.79, "magnetic_order": "none"}, "notes_on_the_results": {"notes": ["On 24 k-points, with the screening and the empty bands cut off at 100 eV, G₀W₀'s gap is an unconverged 6.22 eV. Extrapolating the mesh, from 8 and 24 points, changes that by −0.01 eV. Extrapolating the basis, by runs with harder PAW files and cutoffs of up to 260 eV on a coarser mesh, and by a remainder that is fitted to higher cutoffs in small cells, changes it by +0.28 eV. The numerical error is about ±0.07 eV, mostly from the basis.", "Spin–orbit coupling changes r²SCAN's gap by under 0.02 eV.", "The remaining notes are on the crystal's structure and ground state.", "Learned potentials relaxed some other structures of this formula and put them higher, and DFT didn't calculate them, so one may still be lower."]}, "run_times": {"this_property": ["G₀W₀@r²SCAN quasiparticle energies with their ground state, 4 runs (20 atoms): from 19 s (2 k-points, 720 bands, 100 eV screening cutoff) to 57 s (2 k-points, 1,441 bands, 165 eV screening cutoff) on 4 vCPUs (AMD EPYC), summing to 2.7 min.", "G₀W₀@r²SCAN quasiparticle energies with their ground state, 2 runs (20 atoms): 34 s (24 k-points, 720 bands, 100 eV screening cutoff) and 43 s (2 k-points, 2,765 bands, 260 eV screening cutoff) on 16 vCPUs (Intel Xeon).", "r²SCAN single point with band energies (20 atoms, 36 k-points, bands at 8 k-points): 19 s on 4 vCPUs (Intel Xeon Platinum 8259CL).", "r²SCAN+SOC single point with band energies (20 atoms, 36 k-points, with a search for the band edges over many further k-points): 4 s on one H100 GPU.", "Together these used 33 vCPU-minutes and 4 s of an H100."]}}